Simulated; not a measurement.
{"formula": "Ba8As3PBr4", "space_group": "R-3m", "property": "band gap", "method": {"name": "HSE06, without phonons or spin–orbit coupling, but for the values that name the coupling", "program": "dft", "known_error": "In our tests on 150 semiconductors to which it gave 1 to 4 eV, HSE06 missed the measured gap by 0.3 eV on average, and was up to about 1 eV too narrow in ionic ones."}, "notes": ["Whether the gap is direct is left open, since the calculated cell is nearly 4 copies of a smaller one, whose bands it folds together."], "values": {"band_gap_eV": 1.78, "gap_type": null, "least_direct_gap_eV": null, "band_gap_with_spin_orbit_eV": 1.74}, "structure": {"cell": {"a": 9.477, "c": 23.3}, "sites": [["Ba", "6c", 0, 0, 0.2401], ["Ba", "18h", 0.165, 0.835, 0.5729], ["As", "9d", 0.5, 0, 0.5], ["P", "3b", 0, 0, 0.5], ["Br", "3a", 0, 0, 0], ["Br", "9e", 0.5, 0, 0]], "relaxed_in": "r²SCAN+rVV10", "starting_structure": "a calculated one from the Alexandria database"}, "ground_state": {"method": "r²SCAN+rVV10", "program": "dft", "energy_above_hull_meV_per_atom": 1, "band_gap_eV": 1.34, "magnetic_order": "none"}, "notes_on_the_results": {"notes": ["The gap with spin–orbit coupling is HSE06's, less the 0.04 eV that the coupling takes from the gap in r²SCAN on this structure."]}, "run_times": {"this_property": ["HSE06 single point with band energies (16 atoms, 3×3×3 k-mesh, bands at 3 k-points): 65 s on 16 vCPUs (Intel Xeon).", "r²SCAN single point, 2 runs (16 atoms): 9 s (16 k-points) and 25 s (4×4×4 k-mesh) on 4 vCPUs (Intel Xeon).", "r²SCAN single point with band energies (16 atoms, 16 k-points, bands at 26 k-points): 12 s on 16 vCPUs (Intel Xeon).", "r²SCAN single point with band energies (16 atoms, 16 k-points, bands at 3 k-points): 9 s on 4 vCPUs (Intel Xeon).", "r²SCAN+SOC single point with band energies (16 atoms, 16 k-points, with a search for the band edges over many further k-points): 22 s on 16 vCPUs (Intel Xeon).", "Together these used 29 vCPU-minutes.", "Of these, the runs added for a study of the band edges with spin–orbit coupling (methods run: r²SCAN, r²SCAN+SOC) used 12 vCPU-minutes.", "A calculation may also rest on runs that weren't added for it."]}}